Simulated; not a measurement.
{"material": "amorphous Zr₀.₆Zn₀.₄O₁.₆ on Si", "family": "amorphous insulators on silicon, germanium and other cubic channels", "design": {"channel": "Si", "host": "Zr", "guest": "Zn", "share": 0.4, "nitrogen": 0}, "what": "one cell of amorphous Zr₀.₆Zn₀.₄O₁.₆", "formula": "Zn17Zr25O67", "method": "Quenched from the melt with the learned potential PET-MAD, which also gave the vibrations, and relaxed with its cell in r²SCAN (our DFT code). The gap with vibrations is from one snapshot, so its difference from the gap at rest is noisy. A gap is at Γ. It passes over one filled level for every 20 anions, and up to as many empty ones that are spread over fewer than ten atoms. The optical permittivity is from r²SCAN in VASP.", "check_against_measurements": {"summary": "This method failed its check, against internal photoemission from one group on 12 channels and photoemission from seven groups on silicon. Between channels, a change in the insulator's conduction edge over the channel's valence edge was 0.68 eV off (root mean square), where 0.5 was allowed and predicting no change gives 0.70. A change of insulator was 0.69 eV off for electrons, against 0.64, and 0.87 for holes, against 0.92. Without silica, both were about twice as far off as predicting no change. Against internal photoemission, the conduction edges of insulators other than silica lay 0.5 eV too low on silicon, on average, and 0.5 eV too high on germanium. Barriers for holes were 0.7 eV too high on average, and Al₂O₃'s and HfO₂'s on silicon 0.9 to 2.3 eV too high. Nine of the alloy channels weren't compared, SiGe among them. The channel's gap, which the barrier for electrons subtracts, is unchecked, as are the density, the permittivity and the bonds.", "properties": {}}, "caveats": ["By our own rule, a cell is partly crystallised if its cations' strongest Bragg peak is over half a perfect crystal's. Glassy ones have 0.15 to 0.4 of it, and some lie between.", "The hybrid's gaps of these glasses can miss those of real films by about 2 eV either way. Silica's is 9.9 eV against a measured 8.9 (Afanas'ev and Stesmans, 2000)."], "quench_ps": 14.7, "partly_crystallised": false, "density_g_cm3": 5.487, "optical_permittivity_zz": 4.475, "gap_ev": {"r2scan": 3.633, "hse06": 4.779, "dielectric_dependent_pbe0": 5.277, "dielectric_dependent_pbe0_with_vibrations": 4.999}, "cations": {"Zn": {"anions_around": 4.235, "median_bond_angstrom": 2.003}, "Zr": {"anions_around": 6.44, "median_bond_angstrom": 2.141}}, "largest_force_left_ev_angstrom": 0.052, "structure_from_learned_potential": {"lattice_angstrom": [[11.071, 0.0, 0.0], [0.0, 11.071, 0.0], [0.0, 0.0, 11.071]], "sites_fractional": [["Zr", 0.2825, 0.4657, 0.5782], ["O", 0.5656, 0.52, 0.9004], ["O", 0.7845, 0.2188, 0.1141], ["Zr", 0.0955, 0.6518, 0.3071], ["Zn", 0.36, 0.7406, 0.5163], ["Zr", 0.5384, 0.5535, 0.7061], ["O", 0.6147, 0.3783, 0.1145], ["Zr", 0.396, 0.735, 0.224], ["Zn", 0.5353, 0.5595, 0.4012], ["O", 0.9787, 0.3411, 0.8023], ["Zn", 0.0304, 0.4005, 0.4008], ["O", 0.0743, 0.7959, 0.4402], ["Zr", 0.0581, 0.6815, 0.5914], ["Zn", 0.4318, 0.8713, 0.7838], ["Zn", 0.4059, 0.0012, 0.5183], ["Zn", 0.0146, 0.1352, 0.2452], ["Zr", 0.9011, 0.8842, 0.4163], ["Zr", 0.1373, 0.9604, 0.8251], ["Zn", 0.8735, 0.0116, 0.6918], ["O", 0.195, 0.1322, 0.2039], ["O", 0.9739, 0.581, 0.4472], ["O", 0.7762, 0.347, 0.913], ["O", 0.7055, 0.4418, 0.6841], ["Zr", 0.7644, 0.351, 0.2389], ["O", 0.1993, 0.6115, 0.479], ["O", 0.5347, 0.9002, 0.9453], ["Zn", 0.178, 0.92, 0.3704], ["O", 0.8075, 0.1705, 0.6604], ["O", 0.6734, 0.6657, 0.0807], ["O", 0.2678, 0.0565, 0.4138], ["O", 0.1774, 0.0432, 0.6736], ["O", 0.7217, 0.1232, 0.903], ["O", 0.8491, 0.4795, 0.1368], ["O", 0.2895, 0.55, 0.8806], ["Zr", 0.7244, 0.5086, 0.9988], ["O", 0.3978, 0.6756, 0.045], ["O", 0.2754, 0.8306, 0.8642], ["O", 0.5668, 0.7454, 0.294], ["O", 0.0511, 0.7835, 0.7702], ["Zn", 0.548, 0.7256, 0.9645], ["O", 0.463, 0.4247, 0.501], ["O", 0.8254, 0.603, 0.8794], ["O", 0.5524, 0.7188, 0.7828], ["Zr", 0.5154, 0.2537, 0.4635], ["Zr", 0.9079, 0.1932, 0.955], ["O", 0.9687, 0.0542, 0.8379], ["O", 0.0171, 0.1375, 0.4808], ["Zr", 0.2178, 0.6936, 0.9802], ["O", 0.5186, 0.0654, 0.3965], ["Zn", 0.6903, 0.9495, 0.8977], ["O", 0.4039, 0.0552, 0.8068], ["O", 0.3914, 0.5683, 0.3023], ["Zn", 0.0216, 0.4663, 0.0979], ["O", 0.1046, 0.4774, 0.2527], ["O", 0.4164, 0.4179, 0.7377], ["Zr", 0.7355, 0.7014, 0.2508], ["O", 0.0882, 0.8478, 0.0173], ["O", 0.8321, 0.8513, 0.961], ["O", 0.3836, 0.6173, 0.6248], ["O", 0.624, 0.6326, 0.554], ["O", 0.0816, 0.5564, 0.9614], ["O", 0.2157, 0.3086, 0.6753], ["Zn", 0.4, 0.0065, 0.9831], ["O", 0.2066, 0.7042, 0.1718], ["O", 0.7411, 0.8828, 0.7357], ["O", 0.7965, 0.7362, 0.43], ["O", 0.3506, 0.9286, 0.1545], ["O", 0.7941, 0.0361, 0.4247], ["Zr", 0.1342, 0.4232, 0.8323], ["Zr", 0.6096, 0.2035, 0.0442], ["Zr", 0.9305, 0.8862, 0.1108], ["Zr", 0.6884, 0.267, 0.7637], ["O", 0.4597, 0.8684, 0.6058], ["O", 0.9445, 0.7216, 0.2205], ["Zn", 0.6221, 0.8001, 0.6315], ["Zr", 0.3912, 0.2211, 0.748], ["O", 0.5282, 0.2741, 0.8852], ["Zn", 0.8688, 0.4687, 0.7662], ["O", 0.879, 0.3862, 0.5137], ["Zn", 0.3037, 0.4148, 0.2828], ["O", 0.6876, 0.2682, 0.3922], ["O", 0.9556, 0.0676, 0.083], ["O", 0.2039, 0.0676, 0.9603], ["Zn", 0.6715, 0.0147, 0.3027], ["Zr", 0.1831, 0.1745, 0.5409], ["O", 0.4076, 0.2661, 0.3131], ["Zr", 0.796, 0.5533, 0.5115], ["O", 0.9258, 0.2746, 0.3045], ["O", 0.5798, 0.0788, 0.1743], ["O", 0.5623, 0.2244, 0.6479], ["O", 0.0276, 0.9559, 0.2761], ["O", 0.1987, 0.3528, 0.4446], ["O", 0.0532, 0.2993, 0.0252], ["O", 0.71, 0.5232, 0.34], ["Zr", 0.8723, 0.7636, 0.8013], ["O", 0.7809, 0.8853, 0.2338], ["O", 0.3094, 0.3956, 0.1024], ["O", 0.888, 0.6293, 0.6596], ["Zr", 0.4078, 0.4385, 0.9496], ["Zr", 0.8502, 0.2059, 0.4838], ["Zn", 0.1823, 0.9653, 0.1128], ["O", 0.4076, 0.1679, 0.0717], ["O", 0.3712, 0.1772, 0.5667], ["O", 0.2788, 0.3056, 0.8899], ["Zr", 0.2265, 0.2343, 0.0567], ["O", 0.3231, 0.8181, 0.3729], ["O", 0.9281, 0.8774, 0.5949], ["O", 0.1315, 0.5348, 0.6859], ["Zr", 0.3985, 0.0919, 0.2517]]}, "structure_after_r2scan": {"lattice_angstrom": [[11.13, 0.266, -0.057], [0.266, 10.63, -0.45], [-0.057, -0.45, 11.444]], "sites_fractional": [["Zr", 0.2785, 0.4607, 0.5806], ["O", 0.5688, 0.5162, 0.91], ["O", 0.763, 0.2034, 0.1114], ["Zr", 0.1001, 0.6322, 0.2972], ["Zn", 0.3591, 0.7125, 0.5084], ["Zr", 0.5392, 0.5407, 0.7176], ["O", 0.574, 0.3505, 0.1397], ["Zr", 0.4174, 0.7436, 0.2364], ["Zn", 0.5527, 0.5395, 0.4326], ["O", 0.992, 0.3703, 0.7788], ["Zn", 0.0338, 0.3907, 0.3748], ["O", 0.082, 0.7913, 0.4249], ["Zr", 0.0655, 0.6962, 0.5791], ["Zn", 0.3818, 0.7885, 0.7559], ["Zn", 0.3977, 0.9777, 0.5035], ["Zn", 0.0161, 0.1393, 0.2608], ["Zr", 0.9081, 0.9043, 0.41], ["Zr", 0.1539, 0.978, 0.8196], ["Zn", 0.943, 0.0454, 0.6719], ["O", 0.1863, 0.1612, 0.2074], ["O", 0.9861, 0.5705, 0.4362], ["O", 0.7925, 0.3351, 0.9178], ["O", 0.6938, 0.4271, 0.7272], ["Zr", 0.736, 0.3494, 0.2315], ["O", 0.215, 0.6027, 0.4723], ["O", 0.5463, 0.9543, 0.9719], ["Zn", 0.1889, 0.9044, 0.3451], ["O", 0.8181, 0.1789, 0.6552], ["O", 0.6867, 0.684, 0.0618], ["O", 0.2542, 0.0601, 0.4063], ["O", 0.1283, 0.0568, 0.6641], ["O", 0.7244, 0.1116, 0.8996], ["O", 0.8166, 0.4875, 0.1289], ["O", 0.2984, 0.5616, 0.8882], ["Zr", 0.7424, 0.5211, 0.9587], ["O", 0.4153, 0.6896, 0.0601], ["O", 0.2848, 0.8384, 0.8892], ["O", 0.5888, 0.7859, 0.2721], ["O", 0.0709, 0.8028, 0.7523], ["Zn", 0.5465, 0.7602, 0.9778], ["O", 0.471, 0.4251, 0.5313], ["O", 0.8425, 0.6109, 0.8549], ["O", 0.5454, 0.7218, 0.8022], ["Zr", 0.5167, 0.2346, 0.4785], ["Zr", 0.9001, 0.1773, 0.974], ["O", 0.9732, 0.0487, 0.8449], ["O", 0.0014, 0.1325, 0.4654], ["Zr", 0.2291, 0.6952, 0.0082], ["O", 0.5055, 0.0523, 0.3984], ["Zn", 0.6918, 0.9337, 0.8853], ["O", 0.3328, 0.05, 0.7924], ["O", 0.4416, 0.5757, 0.3125], ["Zn", 0.9945, 0.4812, 0.0889], ["O", 0.0952, 0.4526, 0.2296], ["O", 0.4206, 0.4121, 0.7514], ["Zr", 0.7524, 0.688, 0.2284], ["O", 0.0978, 0.8386, 0.0314], ["O", 0.8433, 0.8588, 0.9585], ["O", 0.3771, 0.6267, 0.647], ["O", 0.6349, 0.625, 0.5727], ["O", 0.0918, 0.5616, 0.9772], ["O", 0.2237, 0.3125, 0.6811], ["Zn", 0.3769, 0.0065, 0.9533], ["O", 0.2254, 0.6901, 0.1936], ["O", 0.7447, 0.8643, 0.7328], ["O", 0.8097, 0.7469, 0.4075], ["O", 0.3262, 0.9229, 0.1851], ["O", 0.7751, 0.0423, 0.423], ["Zr", 0.1386, 0.4405, 0.8249], ["Zr", 0.5894, 0.1603, 0.0472], ["Zr", 0.9348, 0.8777, 0.1114], ["Zr", 0.6894, 0.244, 0.776], ["O", 0.4468, 0.8602, 0.6138], ["O", 0.9526, 0.695, 0.1991], ["Zn", 0.607, 0.8046, 0.6534], ["Zr", 0.3845, 0.2159, 0.7464], ["O", 0.518, 0.2519, 0.8927], ["Zn", 0.8677, 0.4605, 0.7101], ["O", 0.8485, 0.406, 0.5359], ["Zn", 0.4255, 0.4088, 0.2357], ["O", 0.6715, 0.281, 0.3921], ["O", 0.9608, 0.0654, 0.0989], ["O", 0.1888, 0.0809, 0.9734], ["Zn", 0.6495, 0.9723, 0.3033], ["Zr", 0.1724, 0.1736, 0.5366], ["O", 0.4077, 0.274, 0.3365], ["Zr", 0.8065, 0.5855, 0.4937], ["O", 0.9028, 0.2844, 0.3117], ["O", 0.5647, 0.0752, 0.1926], ["O", 0.5618, 0.1995, 0.6556], ["O", 0.0304, 0.95, 0.2741], ["O", 0.168, 0.3469, 0.4697], ["O", 0.034, 0.3013, 0.0202], ["O", 0.7095, 0.5319, 0.3355], ["Zr", 0.8924, 0.7788, 0.7956], ["O", 0.797, 0.8815, 0.2278], ["O", 0.3216, 0.4162, 0.1008], ["O", 0.9012, 0.6466, 0.6439], ["Zr", 0.4153, 0.4338, 0.9498], ["Zr", 0.8338, 0.2184, 0.4797], ["Zn", 0.1735, 0.9863, 0.1112], ["O", 0.3894, 0.1602, 0.0793], ["O", 0.3631, 0.1702, 0.5682], ["O", 0.2704, 0.3093, 0.8977], ["Zr", 0.2113, 0.2651, 0.0674], ["O", 0.3445, 0.8232, 0.3919], ["O", 0.9378, 0.8838, 0.581], ["O", 0.1437, 0.5532, 0.6815], ["Zr", 0.3846, 0.0979, 0.2531]]}, "run_times": ["r²SCAN and HSE06 on the channel's crystal in our DFT code (8 atoms): 26 s on 16 vCPUs (Intel Xeon).", "melt, quench and vibrations of the glass with PET-MAD, 6 runs (109 atoms): 2,096 to 2,521 s each on 4 vCPUs (AMD EPYC).", "r²SCAN relaxation of the glass in our DFT code, 6 runs (109 atoms): 171 to 1,187 s each on 16 vCPUs (AMD EPYC, Intel Xeon).", "levels of the glass in our DFT code, once with HSE06 and twice with dielectric-dependent PBE0, 6 runs (109 atoms): 314 to 492 s each on 16 vCPUs (AMD EPYC, Intel Xeon).", "melt and quench of the insulator on the channel with PET-MAD, 10 runs (221 atoms): 831 to 1,867 s each on 16 vCPUs (AMD EPYC, Intel Xeon).", "r²SCAN relaxation of the stack in our DFT code, 10 runs (221 atoms): 110 to 210 s each on 16 vCPUs (AMD EPYC, Intel Xeon)."]}